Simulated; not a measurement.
{"formula": "Li2O", "space_group": "Fm-3m", "property": "relaxed structure and ground state", "method": {"name": "r²SCAN+rVV10", "program": "dft", "in_general": "The crystal is relaxed with density functional theory in a plane-wave PAW code, using r²SCAN+rVV10, with spin. That is r²SCAN, a meta-GGA functional, with the nonlocal rVV10 term for dispersion forces. DFT starts from a learned potential's guess (PET-MAD or PET-OMat) where that lies near the starting structure, and from the starting structure too where the guess goes far. A few collinear magnetic orders are tried wherever a moment survives, and the relaxation keeps the starting symmetry unless such an order lowers it. All this is at 0 K, for perfectly ordered crystals, without zero-point energy, spin–orbit coupling or a Hubbard U."}, "values": {"volume_Å3_per_atom": 7.91, "density_g_per_cm3": 2.09, "formation_energy_eV_per_atom": -2.005, "cohesive_energy_eV_per_atom": 4.04, "band_gap_eV": 5.72, "least_direct_gap_eV": 6.2, "magnetic_order": "none"}, "structure": {"cell": {"a": 4.562}, "sites": [["Li", "8c", 0.25, 0.25, 0.25], ["O", "4a", 0, 0, 0]], "relaxed_in": "r²SCAN+rVV10", "starting_structure": "a measured one from the Crystallography Open Database", "before_relaxation": {"space_group": "Fm-3m", "cell": {"a": 4.614}, "sites": [["Li", "8c", 0.25, 0.25, 0.25], ["O", "4a", 0, 0, 0]]}}, "measured": ["Measured at an unlisted temperature: a = 4.614 Å (David et al., Journal of the American Chemical Society, 2007; COD 4121514). The relaxed volume is 3.3% smaller."], "notes_on_the_results": {"notes": ["Relaxed Li₂O: space group Fm-3m, 3 atoms in the primitive cell, 7.91 Å³ per atom, 2.09 g/cm³", "Neighbours: Li has 4 O at 1.98 Å [LiO₄ tetrahedron]. O has 8 Li at 1.98 Å [OLi₈ cube]. The shortest Li–Li distance is 2.28 Å.", "Formation energy: −2.005 eV per atom, from bcc Li (space group Im-3m) and O₂ molecules.", "Cohesive energy: 4.04 eV per atom, from free atoms. The elements' own are Li 1.62, O 2.85.", "Magnetism: no moments survive from a start with parallel spins.", "Band gap (r²SCAN+rVV10): 5.72 eV, indirect, from Γ to X. The least direct gap is 6.20 eV, at Γ."]}, "run_times": {"this_calculation": ["r²SCAN+rVV10 single point, 2 runs (3 atoms): 3 s (12×12×12 k-mesh) and 6 s (7×7×7 k-mesh, spin-polarised) on 4 vCPUs (Intel Xeon).", "r²SCAN+rVV10 relaxation (3 atoms, 7×7×7 k-mesh, 4 steps): 6 s on 4 vCPUs (Intel Xeon).", "r²SCAN+rVV10 single point with band energies, 3 runs (3 atoms, 7×7×7 k-mesh): from 1 s (bands at 6 k-points) to 4 s (bands at 96 k-points) on 4 vCPUs (Intel Xeon), summing to 7 s.", "Together these used 88 vCPU-seconds."]}}